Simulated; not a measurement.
{"formula": "C5H6ClN3O2", "space_group": "P-1", "property": "electric field gradients and quadrupole couplings", "method": {"name": "r²SCAN+rVV10", "program": "dft", "known_error": "In our tests on 74 crystals, 83 quadrupole couplings of various elements lay typically 10% from the measured ones, and within 25% four times in five, though small ones can be far off."}, "notes": ["The gradients are for atoms at rest. Vzz is the tensor's principal value of largest size. A coupling is the size of eQVzz/h, for the isotope's tabulated quadrupole moment Q (Stone, IAEA, INDC(NDS)-0833, 2021). A site's number counts its element's sites in the structure's order.", "Our tests had no ²H, and no ¹⁴N in a molecule. Where water or a CH₃, NH₃ or NH₄ group turns, a measured coupling is an average, and can be far smaller.", "The remaining notes are on the crystal's structure and ground state.", "In a crystal of molecules, the gap in r²SCAN+rVV10 was typically 35 to 45% narrower than by G₀W₀ in our tests."], "caution": "Some of these results are doubtful; see the notes after them.", "structure": {"cell": {"a": 6.64, "b": 6.938, "c": 8.413, "alpha": 66.74, "beta": 81.18, "gamma": 70.46}, "sites": [["C", "2i", 0.2337, 0.2566, 0.1894], ["C", "2i", 0.2389, 0.7311, 0.09], ["C", "2i", 0.2449, 0.5702, 0.2695], ["C", "2i", 0.2492, 0.2564, 0.4841], ["C", "2i", 0.2612, 0.4128, 0.5432], ["H", "2i", 0.0834, 0.7813, 0.0331], ["H", "2i", 0.1036, 0.1835, 0.2268], ["H", "2i", 0.2099, 0.3812, 0.0597], ["H", "2i", 0.2683, 0.8756, 0.0909], ["H", "2i", 0.3603, 0.6634, 0.0069], ["H", "2i", 0.385, 0.1287, 0.1919], ["O", "2i", 0.2672, 0.5442, 0.7507], ["O", "2i", 0.2968, 0.1974, 0.8279], ["N", "2i", 0.2382, 0.359, 0.3093], ["N", "2i", 0.2571, 0.6055, 0.4095], ["N", "2i", 0.2759, 0.3838, 0.7162], ["Cl", "2i", 0.2431, 0.9957, 0.5814]], "relaxed_in": "r²SCAN+rVV10", "starting_structure": "a measured one from the Crystallography Open Database"}, "values": {"sites": {"C1": {"Vzz_1e21_V_per_m2": 4.0, "asymmetry": 0.09}, "C2": {"Vzz_1e21_V_per_m2": 1.17, "asymmetry": 0.51}, "C3": {"Vzz_1e21_V_per_m2": -2.4, "asymmetry": 0.14}, "C4": {"Vzz_1e21_V_per_m2": 1.97, "asymmetry": 0.51}, "C5": {"Vzz_1e21_V_per_m2": 2.01, "asymmetry": 0.55}, "H1": {"Vzz_1e21_V_per_m2": 2.76, "asymmetry": 0.03, "isotope": "2H", "quadrupole_coupling_size_MHz": 0.191, "highest_NQR_line_MHz": 0.145}, "H2": {"Vzz_1e21_V_per_m2": 2.75, "asymmetry": 0.09, "isotope": "2H", "quadrupole_coupling_size_MHz": 0.19, "highest_NQR_line_MHz": 0.147}, "H3": {"Vzz_1e21_V_per_m2": 2.72, "asymmetry": 0.08, "isotope": "2H", "quadrupole_coupling_size_MHz": 0.188, "highest_NQR_line_MHz": 0.145}, "H4": {"Vzz_1e21_V_per_m2": 2.84, "asymmetry": 0.03, "isotope": "2H", "quadrupole_coupling_size_MHz": 0.196, "highest_NQR_line_MHz": 0.148}, "H5": {"Vzz_1e21_V_per_m2": 2.81, "asymmetry": 0.04, "isotope": "2H", "quadrupole_coupling_size_MHz": 0.194, "highest_NQR_line_MHz": 0.148}, "H6": {"Vzz_1e21_V_per_m2": 2.66, "asymmetry": 0.08, "isotope": "2H", "quadrupole_coupling_size_MHz": 0.184, "highest_NQR_line_MHz": 0.141}, "O1": {"Vzz_1e21_V_per_m2": -21.2, "asymmetry": 0.84, "isotope": "17O", "quadrupole_coupling_size_MHz": 13.1, "highest_NQR_line_MHz": 3.57}, "O2": {"Vzz_1e21_V_per_m2": -21.5, "asymmetry": 0.83, "isotope": "17O", "quadrupole_coupling_size_MHz": 13.3, "highest_NQR_line_MHz": 3.62}, "N1": {"Vzz_1e21_V_per_m2": -5.32, "asymmetry": 0.15, "isotope": "14N", "quadrupole_coupling_size_MHz": 2.63, "highest_NQR_line_MHz": 2.07}, "N2": {"Vzz_1e21_V_per_m2": -7.55, "asymmetry": 0.22, "isotope": "14N", "quadrupole_coupling_size_MHz": 3.73, "highest_NQR_line_MHz": 3.01}, "N3": {"Vzz_1e21_V_per_m2": -1.9, "asymmetry": 0.62, "isotope": "14N", "quadrupole_coupling_size_MHz": 0.941, "highest_NQR_line_MHz": 0.852}, "Cl": {"Vzz_1e21_V_per_m2": 38.1, "asymmetry": 0.21, "Vzz_axis": "towards a neighbouring C", "isotope": "35Cl", "quadrupole_coupling_size_MHz": 75.3, "highest_NQR_line_MHz": 37.9}}}, "ground_state": {"method": "r²SCAN+rVV10", "program": "dft", "energy_above_hull_meV_per_atom": 444, "magnetic_order": "none"}, "notes_on_the_results": {"notes": ["By Löwdin's projections, Cl's p orbital along the axis of Vzz holds 1.21 electrons, and the two across it 1.90 each on average. These counts move charge from anions to cations, so they compare only between sites with like neighbours, and to about 0.03 electron. In our tests such counts followed large changes of a gradient, but not always those of about 10%.", "Where the asymmetry is near 1, Vzz's sign and axis say little.", "The remaining notes are on the crystal's structure and ground state.", "Its volume ends 6% smaller than in the measured structure from which it began. The calculation leaves out thermal and zero-point expansion."]}, "run_times": {"this_property": ["r²SCAN+rVV10 single point with electric field gradients (34 atoms, 120 k-points): 20 s on 16 vCPUs (Intel Xeon).", "r²SCAN+rVV10 single point (34 atoms, 120 k-points): 33 s on 16 vCPUs (Intel Xeon).", "Together these used 14 vCPU-minutes."]}}